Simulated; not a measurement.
{"formula": "Ga4Cr2O9", "space_group": "P-3c1", "property": "phonon spectrum", "method": {"name": "harmonic phonons by finite displacements in r²SCAN+U", "program": "The DFT code for the forces and phonopy 4.13 for the interpolation, with our own scripts for the force constants and sums", "known_error": "In our tests of r²SCAN on magnetic insulators, mostly with a U, the highest optical frequency at Γ, without any longitudinal shift, was typically 1% from the measured one and at worst 35% (17 crystals), and the entropy, which lacks the spins' part, up to 22% too low (4)."}, "notes": ["The force constants are from frozen waves at 6 distinct wavevectors, on a superlattice that is at least 9 Å across.", "Its magnetic state has less symmetry than its space group, as has any distortion that comes with it, which can split modes, and where it makes two kinds of one named point, the softer is listed.", "The LO–TO splitting is from Born charges and ε∞ found by perturbation theory with PBEsol+U, on the crystal as relaxed in PBEsol+U, with a U of 2.8 eV on Cr, so the longitudinal modes and the highest frequency are less sure than the rest.", "On a superlattice under 10 Å across the displacements may be off by 5% or more, since it has few of the long waves on which they rest.", "The sums over the modes are given whether or not the crystal survives to each temperature, and leave out anharmonicity, thermal expansion and the spins' part.", "An instability between the calculated wavevectors could be missed, as could a weak one to a uniform strain.", "The Debye temperature is that of a Debye spectrum with the same mean frequency, and can lie far from the usual one, which rests on the sound waves.", "The dispersion's lines are in the reciprocal axes of the conventional cell, and run from Γ up to the wave that doubles the primitive cell. A point with * is interpolated, which is least sure for the lowest branches, and can make a real mode imaginary. At ζ = 0 the longitudinal modes have their shift for that direction. On a superlattice under 10 Å across, a low mode with * can be off by half or more, as one was in our test of HfVGe. The moments make some equivalent directions unlike. Each line is only one of those, and its indices don't say which.", "The remaining notes are on the crystal's structure and ground state.", "In our tests on oxides, the gap in r²SCAN with a U missed measured ones by 0.5 eV on average, and was about as often too wide as too narrow.", "r²SCAN+U can choose the wrong magnetic order, or give one to a crystal that really has none."], "values": {"has_imaginary_modes": false, "highest_frequency_cm-1": 712, "optical_frequencies_at_gamma_cm-1": [94, 94, 107, 107, 164, 165, 168, 174, 174, 193, 193, 196, 197, 224, 238, 238, 239, 242, 258, 258, 282, 282, 292, 292, 297, 297, 297, 321, 321, 326, 326, 341, 341, 344, 352, 355, 355, 358, 358, 367, 368, 368, 416, 417, 417, 422, 422, 434, 444, 446, 446, 453, 453, 467, 467, 471, 472, 477, 477, 503, 503, 511, 511, 523, 566, 566, 568, 582, 582, 582, 592, 597, 597, 606, 619, 621, 621, 625, 644, 644, 654, 654, 690, 692, 698, 703, 711], "frequencies_at_zone_boundary_cm-1": {"A": [52, 52, 52, 52, 94, 94, 144, 144, 144, 144, 167, 167, 214, 214, 217, 217, 217, 217, 231, 231, 272, 272, 272, 272, 272, 272, 295, 295, 295, 295, 323, 323, 323, 323, 346, 346, 346, 346, 360, 360, 365, 365, 365, 365, 419, 419, 419, 419, 420, 420, 442, 442, 449, 449, 449, 449, 472, 472, 473, 473, 473, 473, 507, 507, 507, 507, 572, 572, 572, 572, 573, 573, 600, 600, 610, 610, 610, 610, 622, 622, 650, 650, 650, 650, 691, 691, 700, 700, 709, 709], "M": [132, 135, 139, 143, 144, 148, 158, 159, 164, 165, 178, 180, 185, 187, 189, 198, 202, 221, 227, 237, 247, 251, 252, 265, 265, 269, 296, 297, 300, 306, 313, 313, 321, 327, 328, 344, 347, 348, 349, 350, 360, 364, 376, 388, 392, 392, 400, 402, 406, 419, 432, 435, 435, 437, 444, 461, 462, 468, 482, 485, 493, 507, 514, 520, 524, 534, 534, 547, 549, 553, 563, 566, 568, 584, 587, 589, 590, 602, 638, 660, 663, 664, 672, 672, 675, 683, 687, 692, 699, 710], "L": [134, 134, 139, 139, 148, 148, 159, 160, 165, 165, 176, 177, 187, 187, 190, 190, 216, 216, 232, 232, 244, 244, 259, 259, 269, 269, 293, 293, 305, 305, 316, 316, 323, 323, 340, 340, 348, 348, 348, 349, 356, 356, 382, 382, 393, 393, 402, 402, 413, 414, 430, 431, 440, 440, 448, 448, 467, 467, 484, 484, 499, 499, 517, 517, 535, 535, 536, 537, 550, 550, 564, 564, 576, 576, 589, 589, 596, 596, 647, 647, 663, 663, 674, 674, 678, 678, 690, 690, 705, 705]}, "dispersion_cm-1": {"(ζ, 0, 0)": {"ζ = 0": [0, 0, 0, 94, 94, 107, 107, 164, 165, 167, 174, 174, 193, 193, 196, 197, 224, 238, 239, 239, 242, 258, 258, 282, 282, 292, 294, 297, 297, 297, 321, 326, 326, 341, 341, 344, 346, 352, 355, 355, 358, 359, 367, 368, 369, 416, 417, 422, 422, 427, 434, 444, 446, 446, 453, 453, 467, 467, 471, 473, 477, 481, 503, 511, 511, 523, 561, 566, 568, 582, 582, 582, 592, 597, 597, 606, 619, 620, 621, 625, 644, 644, 653, 654, 690, 692, 695, 698, 703, 711], "ζ = 1/4*": [78, 85, 114, 122, 131, 135, 152, 159, 160, 164, 170, 187, 193, 194, 196, 210, 216, 217, 226, 236, 239, 246, 248, 252, 268, 277, 295, 306, 309, 312, 321, 325, 326, 333, 337, 339, 343, 346, 347, 353, 356, 368, 375, 380, 385, 386, 410, 414, 420, 423, 430, 432, 432, 442, 448, 458, 467, 468, 481, 482, 491, 503, 513, 516, 529, 531, 535, 541, 563, 569, 570, 578, 585, 588, 591, 593, 597, 605, 628, 648, 650, 656, 659, 671, 684, 688, 693, 698, 703, 705], "ζ = 1/2": [132, 135, 139, 143, 144, 148, 158, 159, 164, 165, 178, 180, 185, 187, 189, 198, 202, 221, 227, 237, 247, 251, 252, 265, 265, 269, 296, 297, 300, 306, 313, 313, 321, 327, 328, 344, 347, 348, 349, 350, 360, 364, 376, 388, 392, 392, 400, 402, 406, 419, 432, 435, 435, 437, 444, 461, 462, 468, 482, 485, 493, 507, 514, 520, 524, 534, 534, 547, 549, 553, 563, 566, 568, 584, 587, 589, 590, 602, 638, 660, 663, 664, 672, 672, 675, 683, 687, 692, 699, 710]}, "(ζ, ζ, 0)": {"ζ = 0": [0, 0, 0, 94, 94, 107, 107, 164, 165, 167, 174, 174, 193, 193, 196, 197, 224, 238, 239, 239, 242, 258, 258, 282, 282, 292, 294, 297, 297, 297, 321, 326, 326, 341, 341, 344, 346, 352, 355, 355, 358, 359, 367, 368, 369, 416, 417, 422, 422, 427, 434, 444, 446, 446, 453, 453, 467, 467, 471, 473, 477, 481, 503, 511, 511, 523, 561, 566, 568, 582, 582, 582, 592, 597, 597, 606, 619, 620, 621, 625, 644, 644, 653, 654, 690, 692, 695, 698, 703, 711], "ζ = 1/3*": [131, 140, 142, 144, 147, 148, 164, 166, 168, 171, 172, 173, 188, 190, 190, 194, 195, 208, 218, 229, 230, 243, 243, 249, 285, 290, 303, 305, 308, 322, 322, 325, 325, 330, 332, 334, 335, 345, 345, 348, 349, 364, 381, 381, 387, 393, 395, 396, 421, 425, 433, 434, 447, 447, 453, 454, 459, 460, 469, 479, 495, 506, 514, 524, 524, 532, 532, 545, 546, 550, 550, 555, 557, 579, 586, 586, 598, 598, 651, 664, 664, 668, 668, 676, 678, 691, 692, 695, 697, 697], "ζ = 1/2": [132, 135, 139, 143, 144, 148, 158, 159, 164, 165, 178, 180, 185, 187, 189, 198, 202, 221, 227, 237, 247, 251, 252, 265, 265, 269, 296, 297, 300, 306, 313, 313, 321, 327, 328, 344, 347, 348, 349, 350, 360, 364, 376, 388, 392, 392, 400, 402, 406, 419, 432, 435, 435, 437, 444, 461, 462, 468, 482, 485, 493, 507, 514, 520, 524, 534, 534, 547, 549, 553, 563, 566, 568, 584, 587, 589, 590, 602, 638, 660, 663, 664, 672, 672, 675, 683, 687, 692, 699, 710]}, "(0, 0, ζ)": {"ζ = 0": [0, 0, 0, 94, 94, 107, 107, 164, 165, 167, 173, 173, 193, 193, 197, 211, 224, 238, 238, 239, 242, 258, 258, 282, 282, 292, 293, 297, 297, 306, 321, 321, 326, 326, 341, 341, 344, 355, 355, 358, 358, 367, 367, 368, 416, 417, 417, 422, 422, 426, 434, 444, 446, 446, 453, 453, 467, 467, 471, 473, 477, 477, 503, 503, 511, 511, 566, 566, 568, 582, 582, 582, 592, 597, 597, 604, 619, 621, 621, 625, 644, 644, 653, 654, 685, 690, 694, 698, 703, 711], "ζ = 1/4*": [26, 26, 49, 76, 76, 124, 124, 136, 162, 162, 165, 169, 203, 203, 212, 212, 223, 231, 231, 237, 251, 263, 263, 279, 279, 294, 294, 294, 296, 296, 321, 322, 325, 325, 342, 342, 351, 351, 351, 362, 362, 366, 367, 367, 417, 418, 418, 421, 421, 424, 437, 444, 447, 447, 452, 452, 469, 469, 471, 472, 476, 476, 504, 504, 509, 509, 567, 567, 569, 578, 578, 579, 595, 602, 602, 603, 617, 617, 620, 624, 646, 646, 652, 653, 690, 690, 695, 699, 704, 712], "ζ = 1/2": [52, 52, 52, 52, 94, 94, 144, 144, 144, 144, 167, 167, 214, 214, 217, 217, 217, 217, 231, 231, 272, 272, 272, 272, 272, 272, 295, 295, 295, 295, 323, 323, 323, 323, 346, 346, 346, 346, 360, 360, 365, 365, 365, 365, 419, 419, 419, 419, 420, 420, 442, 442, 449, 449, 449, 449, 472, 472, 473, 473, 473, 473, 507, 507, 507, 507, 572, 572, 572, 572, 573, 573, 600, 600, 610, 610, 610, 610, 622, 622, 650, 650, 650, 650, 691, 691, 700, 700, 709, 709]}}, "density_of_states": {"bin_width_cm-1": 40, "percent_of_modes": [0, 0, 2, 6, 8, 7, 5, 6, 11, 6, 7, 7, 5, 7, 8, 2, 6, 6]}, "mean_frequency_cm-1": 400, "mean_frequency_by_element_cm-1": {"Ga": 235, "Cr": 328, "O": 490}, "debye_temperature_of_the_mean_frequency_K": 768, "widest_gap_cm-1": 0, "zero_point_energy_meV_per_atom": 74.4, "vibrational_free_energy_meV_per_atom": {"50 K": 74, "100 K": 74, "200 K": 68, "298 K": 55, "600 K": -17, "1000 K": -168}, "vibrational_entropy_J_per_K_mol_atoms": {"50 K": 0.4, "100 K": 2.5, "200 K": 9.0, "298 K": 15.3, "600 K": 29.9, "1000 K": 42.0}, "isochoric_heat_capacity_J_per_K_mol_atoms": {"50 K": 1.3, "100 K": 5.5, "200 K": 13.5, "298 K": 18.1, "600 K": 22.9, "1000 K": 24.2}, "isochoric_specific_heat_at_298_K_J_per_g_K": 0.516, "mean_on_site_force_constant_N_per_m": {"Ga": 273, "Cr": 381, "O": 245}, "rms_displacement_along_one_axis_at_298_K_Å": {"Ga": 0.058, "Cr": 0.053, "O": 0.064}, "rms_displacement_along_one_axis_at_0_K_Å": {"Ga": 0.035, "Cr": 0.035, "O": 0.05}, "rms_displacement_by_axis_at_298_K_Å": {"Ga": {"c": 0.061, "perpendicular to c": 0.057}, "Cr": {"c": 0.055, "perpendicular to c": 0.051}, "O": {"c": 0.067, "perpendicular to c": 0.062}}}, "structure": {"cell": {"a": 4.99, "c": 13.472}, "sites": [["Ga", "4d", "1/3", "2/3", 0.0229], ["Ga", "4d", "1/3", "2/3", 0.3151], ["Cr", "4c", 0, 0, 0.1506], ["O", "6f", 0.3066, 0, 0.25], ["O", "12g", 0.03, 0.3633, 0.9168]], "relaxed_in": "r²SCAN+U (U = 1 eV on Cr)", "starting_structure": "a calculated one from the Alexandria database"}, "ground_state": {"method": "r²SCAN+U", "program": "dft", "energy_above_hull_meV_per_atom": 23, "magnetic_order": "antiferromagnetic"}, "notes_on_the_results": {"notes": ["The optical frequencies at Γ are without the shift of the longitudinal modes, which takes none above the highest.", "The zone's boundary is listed only where a wave doubles the cell. The softest mode there has 55% of its kinetic energy on Ga, 26% on O and 19% on Cr, and moves the atoms mostly perpendicular to c.", "The spectrum has no gap wider than 6 cm⁻¹.", "The forces are those of its calculated antiferromagnetic order at 0 K."]}, "run_times": {"this_property": ["r²SCAN+U single point, 208 runs (spin-polarised): from 30 s (60 atoms, 32 k-points) to 3.0 min (120 atoms, 16 k-points) on 16 vCPUs, summing to 4.3 h.", "PBEsol+U single point, 2 runs (60 atoms, spin-polarised): 14 s (24 k-points) and 33 s (60 k-points) on 16 vCPUs (AMD EPYC).", "PBEsol+U relaxation (60 atoms, 24 k-points, spin-polarised, 5 steps): 25 s on 16 vCPUs (AMD EPYC).", "PBEsol+U single point with band energies, 3 runs (60 atoms, 60 k-points, spin-polarised): from 39 s (bands at 21 k-points) to 86 s (bands at 60 k-points) on 16 vCPUs (AMD EPYC), summing to 3.4 min.", "PBEsol+U DFPT permittivity and Born charges with their ground state (60 atoms, 24 k-points, further k-points of its own for the field's response, spin-polarised): 2.1 min on 16 vCPUs (AMD EPYC).", "phonopy, phonon spectrum and thermal properties from given force constants (30 atoms): 11 s on 4 vCPUs (AMD EPYC).", "phonopy, phonon density of states from given force constants (30 atoms): 5 s on 4 vCPUs (AMD EPYC).", "phonopy, phonon dispersion from given force constants (30 atoms): 2 s on 4 vCPUs (AMD EPYC).", "Together these used 70 vCPU-hours."]}}